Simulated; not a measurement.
{"formula": "Mg8Pd2Zn", "space_group": "Cm", "property": "plasma frequency and Fermi velocity", "method": {"name": "r²SCAN", "program": "The DFT code and BoltzTraP2 26.3.1", "known_error": "In our tests on 28 metals, its plasma frequencies missed the measured ones by 13% in the median and were mostly too high, most of all in the magnets Fe and FeSn, at 1.7 and 2.6 times the measured."}, "notes": ["BoltzTraP2 interpolated the bands from 3810 irreducible k-points. The sums over the Fermi surface are at 300 K, without spin–orbit coupling. The plasma frequency is Drude's, unscreened. All electrons are taken to have one mean free path λ, which isn't calculated. Correlations that make electrons heavier are left out."], "structure": {"cell": {"a": 15.204, "b": 4.574, "c": 6.514, "beta": 112.36}, "sites": [["Mg", "2a", 0, 0, 0], ["Mg", "2a", 0.0436, 0, 0.5474], ["Mg", "2a", 0.204, 0, 0.04], ["Mg", "2a", 0.3544, 0, 0.8415], ["Mg", "2a", 0.4118, 0, 0.3464], ["Mg", "2a", 0.6223, 0, 0.2236], ["Mg", "2a", 0.6833, 0, 0.7077], ["Mg", "2a", 0.8315, 0, 0.5196], ["Pd", "2a", 0.2028, 0, 0.4546], ["Pd", "2a", 0.5205, 0, 0.7797], ["Zn", "2a", 0.8378, 0, 0.1]], "relaxed_in": "r²SCAN", "starting_structure": "a calculated one from the Alexandria database"}, "values": {"plasma_frequency_eV": 5.68, "rms_fermi_velocity_1e5_m_per_s": 8.48, "resistivity_times_mean_free_path_1e-16_ohm_m2": 13.7, "lowest_plasma_frequency_eV": 4.95, "highest_plasma_frequency_eV": 6.02, "resistivity_times_mean_free_path_along_best_axis_1e-16_ohm_m2": 12.0, "resistivity_times_mean_free_path_along_worst_axis_1e-16_ohm_m2": 17.4}, "ground_state": {"method": "r²SCAN", "program": "dft", "energy_above_hull_meV_per_atom": 37, "magnetic_order": "none"}, "notes_on_the_results": {"notes": ["The plasma frequency is 6.02 eV along b, 6.01 at 10° from the normal to the ab plane and 4.95 at 10° from a, with a root mean square of 5.68. On their own k-mesh, these sums have 0.33 states per eV and atom at the Fermi level.", "The resistivity times λ is 12.0 × 10⁻¹⁶ Ω m² along b, 12.7 at 5° from c and 17.4 at 5° from the normal to the bc plane, with a harmonic mean of 13.7.", "The remaining notes are on the crystal's structure and ground state.", "The crystal's relaxation began in space group P1 with 11 atoms in the primitive cell, and ended within 0.03 Å of the higher symmetry of space group Cm."]}, "run_times": {"this_property": ["r²SCAN single point with band energies, 9 runs (11 atoms, 240 k-points): from 21 s (bands at 182 k-points) to 58 s (bands at 1,310 k-points) on 16 vCPUs (AMD EPYC), summing to 5.7 min.", "BoltzTraP2, band interpolation and Boltzmann transport, 3 runs (11 atoms, 7 bands): from 10 s (182 irreducible k-points) to 21 s (1,310 irreducible k-points) on 4 vCPUs (AMD EPYC), summing to 48 s.", "BoltzTraP2, band interpolation and Boltzmann transport (11 atoms, 7 bands, 3,810 irreducible k-points): 46 s on 32 vCPUs (AMD EPYC).", "Together these used 2.0 vCPU-hours."]}}